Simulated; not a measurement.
{"formula": "MgNi4Zn3", "space_group": "P4/mmm", "property": "relaxed structure and formation energy", "method": {"name": "r²SCAN", "program": "dft", "known_error": "On alloys and other crystals with few anions or none in our tests, it missed measured formation enthalpies by 0.05 eV per atom and volumes by 1.5% on average. Its competing phases and elements may have used any of our builds. Put on one zero, their energies agreed within 0.13 meV per atom in nine of ten, but about one magnetic run in fifty ended in another state."}, "notes": ["A learned potential took the relaxation's first steps, and DFT finished it. No distortion of lower symmetry was looked for, except any that an order of spins or orbitals brings, so the crystal may be unstable against one.", "The hull is built from a list of measured and predicted phases of these elements, in the same method. Most of those were relaxed by a learned potential and then loosely by DFT, which in a few left the potential's cell as it was.", "In our tests the cohesive energies of 22 transition metals missed by 0.4 eV per atom on average, and a compound carries its elements' errors in proportion.", "The states at the Fermi level are averaged over about 0.1 eV.", "A label such as Zn1 counts that element's sites, in the structure's order.", "The formation energy is relative to hcp Mg, ferromagnetic fcc Ni and hcp Zn.", "Our list of phases has no other structure of this formula, so none was compared."], "values": {"formation_energy_eV_per_atom": -0.218, "energy_above_hull_meV_per_atom": 20, "cohesive_energy_eV_per_atom": 3.31, "band_gap_eV": 0.0, "states_at_fermi_level_per_eV_per_atom": 0.27, "unenhanced_sommerfeld_coefficient_mJ_per_K2_per_mol_of_atoms": 0.62, "density_g_per_cm3": 7.89, "volume_Å3_per_atom": 11.98, "magnetic_order": "none", "dimensions_of_bonding": 3, "is_polar": false, "nearest_neighbours_Å": {"Ni–Zn": 2.47, "Mg–Ni": 2.55}, "neighbours": {"Mg": "8 Ni at 2.55 Å and 4 Zn at 2.73 Å [cuboctahedron]", "Ni": "6 Zn (4 at 2.47 and 2 at 2.55 Å), 2 Mg at 2.55 Å and 4 Ni at 2.73 Å", "Zn1": "8 Ni at 2.47 Å and 4 Zn at 2.73 Å [distorted cuboctahedron]", "Zn2": "8 Ni at 2.55 Å and 4 Mg at 2.73 Å [cuboctahedron]", "Zn3": "8 Ni at 2.47 Å and 4 Zn at 2.73 Å [distorted cuboctahedron]"}, "shortest_distances_of_other_pairs_Å": {"Mg–Mg": 3.87}, "lowest_mixture_of_other_formulas": [{"formula": "NiZn", "space_group": "P4/mmm", "share_of_atoms": 0.625, "formation_energy_eV_per_atom": -0.254, "structure_is_from": "the Materials Project"}, {"formula": "MgNi2", "space_group": "P6_3/mmc", "share_of_atoms": 0.188, "formation_energy_eV_per_atom": -0.167, "structure_is_from": "the Materials Project"}, {"formula": "MgNiZn", "space_group": "Imma", "share_of_atoms": 0.188, "formation_energy_eV_per_atom": -0.257, "structure_is_by_analogy": true}], "energy_above_that_mixture_meV_per_atom": 20}, "structure": {"cell": {"a": 3.866, "c": 6.413}, "sites": [["Mg", "1a", 0, 0, 0], ["Ni", "4i", 0, 0.5, 0.2605], ["Zn", "1b", 0, 0, 0.5], ["Zn", "1c", 0.5, 0.5, 0], ["Zn", "1d", 0.5, 0.5, 0.5]], "relaxed_in": "r²SCAN", "before_relaxation": {"source": "a calculated one from the Alexandria database", "space_group": "P4/mmm", "cell": {"a": 3.919, "c": 6.517}, "sites": [["Mg", "1a", 0, 0, 0], ["Ni", "4i", 0, 0.5, 0.2589], ["Zn", "1b", 0, 0, 0.5], ["Zn", "1c", 0.5, 0.5, 0], ["Zn", "1d", 0.5, 0.5, 0.5]]}}, "notes_on_the_results": {"notes": ["The relaxed crystal is itself among the listed phases, one from Alexandria.", "No lower state came from starting with parallel spins.", "Its electrons could fill whole bands, but these overlap the next by at least 1.84 eV."]}, "run_times": {"relaxation_and_ground_state": ["The learned potential PET-OMat, first guess at the structure, which DFT may not use (8 atoms): 13 s on 4 vCPUs (AMD EPYC).", "r²SCAN single point, 5 runs (8 atoms): from 7 s (384 k-points, light settings) to 14 s (968 k-points) on 4 vCPUs (AMD EPYC), summing to 52 s.", "r²SCAN relaxation (8 atoms, 384 k-points, 5 steps): 16 s on 4 vCPUs (AMD EPYC).", "r²SCAN single point with band energies (8 atoms, 432 k-points, bands at 209 k-points): 20 s on 4 vCPUs (AMD EPYC).", "Together these used 6.7 vCPU-minutes."]}}